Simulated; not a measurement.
{"formula": "V5Ru4Ir", "space_group": "P4/mmm", "property": "Bader charges", "method": {"name": "r²SCAN, with Bader's analysis of the density", "program": "our DFT code", "known_error": "In our tests on over 100 crystals, our DFT code's and VASP's mean charges of an element differed by 0.01 e in the median, and by about 0.3 e at most, in perchlorates, where our DFT code's match a calculation with all the electrons."}, "notes": ["Sites are numbered by element in the order of the structure's list, and are given only where an element's atoms differ by 0.05 e or more.", "A Bader charge is not an oxidation state: in a salt it's usually smaller, and in an alloy it also counts how the atoms share the space.", "Our own script averages the atoms' charges, and gives any maximum of the density on a bond between two like atoms of a non-metal or metalloid to those atoms.", "Electrons between the atoms, as in an electride, count as an atom's unless the density has a maximum there.", "The values leave out spin–orbit coupling.", "The remaining notes are on the crystal's structure and ground state.", "r²SCAN can give a metal moments that are too large, or that the real one lacks, and can choose the wrong order."], "caution": "The crystal's structure or ground state is in some doubt; see the notes after the results.", "values": {"mean_charges_e": {"V": 1.13, "Ru": -1.1, "Ir": -1.27}, "charges_of_unlike_sites_e": {"V1": 1.1, "V2": 1.12, "V3": 1.16}, "mean_basin_volumes_Å3": {"V": 9.3, "Ru": 17.3, "Ir": 19.7}}, "structure": {"cell": {"a": 2.898, "c": 16.156}, "sites": [["V", "1a", 0, 0, 0], ["V", "2g", 0, 0, 0.195], ["V", "2g", 0, 0, 0.3931], ["Ru", "2h", 0.5, 0.5, 0.0978], ["Ru", "2h", 0.5, 0.5, 0.2864], ["Ir", "1d", 0.5, 0.5, 0.5]], "relaxed_in": "r²SCAN", "starting_structure": "a calculated one from the Alexandria database"}, "ground_state": {"method": "r²SCAN", "program": "our DFT code", "energy_above_hull_meV_per_atom": 82, "magnetic_order": "ferrimagnetic", "kind_of_order_is_decided_in_this_method": false}, "notes_on_the_results": {"notes": ["The remaining notes are on the crystal's structure and ground state.", "The magnetic order is undecided, since the lowest states are too close to rank with confidence."]}, "run_times": {"this_property": ["Our DFT code, r²SCAN single point with Bader charges (10 atoms, 676 k-points, spin-polarised): 19 s on 16 vCPUs (AMD EPYC)."]}}